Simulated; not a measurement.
{"formula": "Ca2SnO4", "space_group": "Imma", "property": "electric field gradients and quadrupole couplings", "method": {"name": "r²SCAN", "program": "dft", "known_error": "In our tests on 74 crystals, 83 quadrupole couplings of various elements lay typically 10% from the measured ones, and within 25% four times in five, though small ones can be far off."}, "notes": ["The gradients are for atoms at rest. Vzz is the tensor's principal value of largest size. A coupling is the size of eQVzz/h, for the isotope's tabulated quadrupole moment Q (Stone, IAEA, INDC(NDS)-0833, 2021). A site's number counts its element's sites in the structure's order.", "Spin–orbit coupling is left out, which can move the gradients at and beside Sn. In our tests it moved some heavy elements' by next to nothing, and Bi's in Bi₂Se₃ by over half.", "The remaining notes are on the crystal's structure and ground state.", "The gap in r²SCAN is typically 20 to 30% too narrow, by our tests."], "values": {"sites": {"Ca1": {"Vzz_1e21_V_per_m2": 4.4, "asymmetry": 0.75, "isotope": "43Ca", "quadrupole_coupling_size_MHz": 4.34, "highest_NQR_line_MHz": 0.873}, "Ca2": {"Vzz_1e21_V_per_m2": -1.58, "asymmetry": 0.41, "isotope": "43Ca", "quadrupole_coupling_size_MHz": 1.56, "highest_NQR_line_MHz": 0.328}, "Sn": {"Vzz_1e21_V_per_m2": -12.7, "asymmetry": 0.62}, "O1": {"Vzz_1e21_V_per_m2": -6.75, "asymmetry": 0.7, "Vzz_axis": "along c (towards a neighbouring Ca)", "isotope": "17O", "quadrupole_coupling_size_MHz": 4.18, "highest_NQR_line_MHz": 1.16}, "O2": {"Vzz_1e21_V_per_m2": 7.72, "asymmetry": 0.19, "Vzz_axis": "towards a neighbouring Sn", "isotope": "17O", "quadrupole_coupling_size_MHz": 4.78, "highest_NQR_line_MHz": 1.42}}}, "structure": {"cell": {"a": 6.474, "b": 6.645, "c": 9.523}, "sites": [["Ca", "4a", 0, 0, 0], ["Ca", "4e", 0, 0.25, 0.6114], ["Sn", "4c", 0.25, 0.25, 0.25], ["O", "8h", 0, 0.0373, 0.2486], ["O", "8i", 0.24, 0.25, 0.0364]], "relaxed_in": "r²SCAN", "starting_structure": "a guess, made by putting other elements into another crystal's structure, and relaxing or resizing it with learned potentials"}, "ground_state": {"method": "r²SCAN", "program": "dft", "energy_above_hull_meV_per_atom": 77, "magnetic_order": "none"}, "notes_on_the_results": {"notes": ["By Löwdin's projections, O1's p orbital along the axis of Vzz holds 1.80 electrons, and the two across it 1.64 each on average; O2's p orbital along the axis of Vzz holds 1.57 electrons, and the two across it 1.76 each on average. These counts move charge from anions to cations, so they compare only between sites with like neighbours, and to about 0.03 electron. In our tests an imbalance of under 0.2 electron followed the gradient poorly.", "The remaining notes are on the crystal's structure and ground state.", "The crystal lies 77 meV per atom above another structure of this formula, a measured one (COD 1529022) in space group Pbam."]}, "run_times": {"this_property": ["r²SCAN single point with electric field gradients (14 atoms, 200 k-points): 10 s on 4 vCPUs (AMD EPYC).", "r²SCAN single point (14 atoms, 200 k-points): 14 s on 4 vCPUs (AMD EPYC).", "Together these used 96 vCPU-seconds."]}}